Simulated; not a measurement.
{"formula": "GdZnAl", "space_group": "P6_3/mmc", "property": "plasma frequency and Fermi velocity", "method": {"name": "r²SCAN", "program": "The DFT code and BoltzTraP2 26.3.1", "known_error": "In our tests on 28 metals, its plasma frequencies missed the measured ones by 13% in the median and were mostly too high, most of all in the magnets Fe and FeSn, at 1.7 and 2.6 times the measured."}, "notes": ["BoltzTraP2 interpolated the bands from 15288 irreducible k-points. The sums over the Fermi surface are at 300 K, without spin–orbit coupling. The plasma frequency is Drude's, unscreened. All electrons are taken to have one mean free path λ, which isn't calculated. Correlations that make electrons heavier are left out.", "These are the figures of the magnetic order that is given, and can change much with that order.", "The remaining notes are on the crystal's structure and ground state.", "A real form can lie above another if it is made at high pressure or temperature. DFT can also misrank two forms, as r²SCAN puts rutile above anatase, and hcp Co above bcc.", "r²SCAN can choose the wrong magnetic order in a metal."], "values": {"plasma_frequency_eV": 4.51, "rms_fermi_velocity_1e5_m_per_s": 6.23, "resistivity_times_mean_free_path_1e-16_ohm_m2": 15.4, "lowest_plasma_frequency_eV": 3.67, "highest_plasma_frequency_eV": 5.84, "resistivity_times_mean_free_path_along_best_axis_1e-16_ohm_m2": 9.67, "resistivity_times_mean_free_path_along_worst_axis_1e-16_ohm_m2": 22.0, "spin_polarisation_of_current_percent": -12}, "structure": {"cell": {"a": 4.494, "c": 7.209}, "sites": [["Gd", "2a", 0, 0, 0], ["Zn", "2c", "1/3", "2/3", 0.25], ["Al", "2d", "1/3", "2/3", 0.75]], "relaxed_in": "r²SCAN", "starting_structure": "a calculated one from the Materials Project"}, "ground_state": {"method": "r²SCAN", "program": "dft", "energy_above_hull_meV_per_atom": 15, "magnetic_order": "ferromagnetic"}, "notes_on_the_results": {"notes": ["The plasma frequency is 3.67 eV in the ab plane and 5.84 along c, with a root mean square of 4.51.", "The resistivity times λ is 22.0 × 10⁻¹⁶ Ω m² in the ab plane and 9.67 along c, with a harmonic mean of 15.4.", "The mean plasma frequency is 2.99 eV for the majority spin and 3.37 eV for the minority spin, which add in squares. In these sums the two spins have 0.21 and 0.22 states per eV and atom, with root-mean-square velocities of 5.92 and 6.51 × 10⁵ m/s. With one relaxation time, the current's spin polarisation is 12%, in favour of the minority spin.", "The remaining notes are on the crystal's structure and ground state.", "The crystal lies 15 meV per atom above another structure of this formula, one built by analogy with a form of SmZnAl, in space group C2/m."]}, "run_times": {"this_property": ["r²SCAN single point with band energies (6 atoms, 847 k-points, bands at 64 k-points, spin-polarised): 27 s on 4 vCPUs (AMD EPYC).", "r²SCAN single point with band energies, 50 runs (6 atoms, 847 k-points, spin-polarised): from 9 s (bands at 135 k-points) to 31 s (bands at 523 k-points) on 16 vCPUs (AMD EPYC), summing to 14 min.", "BoltzTraP2, band interpolation and Boltzmann transport, 5 runs (6 atoms): from 9 s (8 bands, 64 irreducible k-points) to 44 s (10 bands, 2,093 irreducible k-points) on 4 vCPUs (Intel Xeon), summing to 98 s.", "BoltzTraP2, band interpolation and Boltzmann transport, 2 runs (6 atoms, 10 bands): 3.7 min (5,700 irreducible k-points) and 27 min (15,288 irreducible k-points) on 32 vCPUs.", "Together these used 20 vCPU-hours."]}}